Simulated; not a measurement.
{"formula": "CdSb2S3Br2", "space_group": "C2/m", "property": "spin–orbit splittings at the band edges", "method": {"name": "r²SCAN with spin–orbit coupling", "program": "dft", "known_error": "In our tests on 11 semiconductors with no atom heavier than tellurium, r²SCAN's split-off energies were typically 5% under the measured ones (in Carrier and Wei, arXiv:cond-mat/0403409), while its gaps are usually too narrow, and its spin splittings have had only one test against measurement (Sakano et al., arXiv:1205.3005)."}, "notes": ["The bands, and so the gap, were made self-consistent with spin–orbit coupling, with no atom moved.", "The crystal has an inversion, which with time reversal keeps every level twofold, so no band's spins are split.", "Coordinates of k are in the reciprocal axes of the conventional cell.", "The remaining notes are on the crystal's structure and ground state.", "The gap in r²SCAN+rVV10 is typically 20 to 30% too narrow, by our tests."], "structure": {"cell": {"a": 20.582, "b": 3.902, "c": 12.102, "beta": 119.48}, "sites": [["Cd", "4i", 0.1477, 0, 0.4405], ["Sb", "4i", 0.2058, 0, 0.0905], ["Sb", "4i", 0.452, 0, 0.212], ["S", "4i", 0.0332, 0, 0.2111], ["S", "4i", 0.1824, 0, 0.871], ["S", "4i", 0.3961, 0, 0.9778], ["Br", "4i", 0.289, 0, 0.6528], ["Br", "4i", 0.3985, 0, 0.4586]], "relaxed_in": "r²SCAN+rVV10", "starting_structure": "a calculated one from the Open Quantum Materials Database"}, "values": {"r²SCAN_gap_without_the_coupling_eV": 1.71, "r²SCAN_gap_with_the_coupling_eV": 1.67, "valence_top_at": "near k = (0.17, 0, 0.25)", "conduction_bottom_at": "zone-boundary point k = (1, 0, 0)", "valence_spin_splitting_meV": 0, "valence_spin_splitting_coefficient_α_eV_Å": 0, "conduction_spin_splitting_meV": 0, "conduction_spin_splitting_coefficient_α_eV_Å": 0}, "ground_state": {"method": "r²SCAN+rVV10", "program": "dft", "energy_above_hull_meV_per_atom": 6, "magnetic_order": "none"}, "notes_on_the_results": {"notes": ["Without the coupling, neither edge is a threefold level that lies clear of the other bands, so no split-off energy is given."]}, "run_times": {"this_property": ["r²SCAN single point (16 atoms, 24 k-points): 15 s on 4 vCPUs (Intel Xeon).", "r²SCAN single point (16 atoms, 90 k-points): 17 s on 16 vCPUs (Intel Xeon).", "r²SCAN single point with band energies, 2 runs (16 atoms, 24 k-points): 15 s (bands at 32 k-points) and 23 s (bands at 63 k-points) on 16 vCPUs (Intel Xeon).", "r²SCAN single point with band energies (16 atoms, 24 k-points, bands at 11 k-points): 19 s on 4 vCPUs (Intel Xeon).", "r²SCAN+SOC single point with band energies (16 atoms, 24 k-points, with a search for the band edges over many further k-points): 44 s on 16 vCPUs (Intel Xeon).", "Together these used 29 vCPU-minutes."]}}